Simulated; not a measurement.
{"formula": "K9Eu3Si12O32F2", "space_group": "P-1", "property": "a calculation that gave no result", "of": {"calculation": "magnetocrystalline anisotropy", "settings": {"functional": "r2SCAN", "self-consistent": true}}, "method": {"name": "magnetocrystalline anisotropy, for the crystal as relaxed in r²SCAN", "program": "dft"}, "notes": ["The remaining notes are on the crystal's structure and ground state.", "r²SCAN puts Eu's filled 4f levels too high, which narrows the gap of a compound of divalent Eu or closes it, and its volume can be 5% too small. It also binds trivalent Eu too weakly, by about 0.6 eV for each Eu atom beyond its usual error, in our test against measurement.", "Beside the open 4f shell of trivalent Ce, Eu or Yb, the gap in r²SCAN usually opens at the 4f levels, and was 4 to 8 times too narrow in our tests on five oxides.", "r²SCAN can choose the wrong magnetic order, or give one to a crystal that really has none."], "caution": "The crystal's structure or ground state is in some doubt; see the notes after the results.", "structure": {"cell": {"a": 6.902, "b": 11.407, "c": 11.489, "alpha": 87.64, "beta": 89.81, "gamma": 80.11}, "sites": [["K", "1a", 0, 0, 0], ["K", "2i", 0.2285, 0.3855, 0.9817], ["K", "2i", 0.3265, 0.1939, 0.2217], ["K", "2i", 0.3314, 0.1515, 0.7864], ["K", "2i", 0.485, 0.6702, 0.4883], ["Eu", "1f", 0.5, 0, 0.5], ["Eu", "2i", 0.0144, 0.5138, 0.6648], ["Si", "2i", 0.0507, 0.2316, 0.5113], ["Si", "2i", 0.1559, 0.9112, 0.3026], ["Si", "2i", 0.1644, 0.8623, 0.6907], ["Si", "2i", 0.1905, 0.6962, 0.1608], ["Si", "2i", 0.2197, 0.6653, 0.8832], ["Si", "2i", 0.4825, 0.4852, 0.2589], ["O", "2i", 0.0007, 0.6502, 0.2104], ["O", "2i", 0.011, 0.7912, 0.6255], ["O", "2i", 0.0255, 0.3742, 0.5174], ["O", "2i", 0.0455, 0.9933, 0.7254], ["O", "2i", 0.0459, 0.6014, 0.8434], ["O", "2i", 0.1172, 0.8173, 0.4069], ["O", "2i", 0.1895, 0.8375, 0.1822], ["O", "2i", 0.2144, 0.6848, 0.0214], ["O", "2i", 0.2189, 0.7958, 0.8186], ["O", "2i", 0.266, 0.1624, 0.5429], ["O", "2i", 0.311, 0.422, 0.3124], ["O", "2i", 0.3413, 0.5144, 0.6512], ["O", "2i", 0.3414, 0.9705, 0.3286], ["O", "2i", 0.3579, 0.8712, 0.6195], ["O", "2i", 0.3987, 0.6259, 0.2182], ["O", "2i", 0.437, 0.5827, 0.8618], ["F", "2i", 0.2448, 0.1586, 0.0044]], "relaxed_in": "r²SCAN", "starting_structure": "a measured one from the Crystallography Open Database"}, "ground_state": {"method": "r²SCAN", "program": "dft", "energy_above_hull_meV_per_atom": 0, "magnetic_order": "ferrimagnetic", "kind_of_order_is_decided_in_this_method": false}, "notes_on_the_results": {"notes": ["The anisotropy is not settled, since the spins' response to spin–orbit coupling comes out unstable. An unstable response may be the method's fault, or the calculated collinear order may be no minimum.", "The remaining notes are on the crystal's structure and ground state.", "Its Eu has a moment of about 6 μB, which marks it as trivalent, or nearly so. The real trivalent ion has no moment in its ground state, since its orbital moment, which is left out here, cancels its spin. r²SCAN also puts its one empty majority-spin 4f level at or just above the Fermi level, which closes any real gap or makes it far too narrow.", "The magnetic order is undecided, since the lowest states are too close to rank with confidence."]}, "run_times": {"this_calculation": ["r²SCAN single point with force-theorem magnetic anisotropy, stopped by an error, 2 runs (58 atoms, 20 k-points, spin-polarised): 25 min each on 16 vCPUs (Intel Xeon).", "r²SCAN single point with force-theorem magnetic anisotropy, stopped by an error (58 atoms, 20 k-points, spin-polarised): 15 min on 32 vCPUs (Intel Xeon).", "Together these used 21 vCPU-hours."]}}